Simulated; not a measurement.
{"formula": "HfZrPd2Cu2Ga2", "space_group": "P-4m2", "property": "Bader charges", "method": {"name": "r²SCAN, with Bader's analysis of the density", "program": "our DFT code", "known_error": "In our tests on over 100 crystals, our DFT code's and VASP's mean charges of an element differed by 0.01 e in the median, and by about 0.3 e at most, in perchlorates, where our DFT code's match a calculation with all the electrons."}, "notes": ["Sites are numbered by element in the order of the structure's list, and are given only where an element's atoms differ by 0.05 e or more.", "A Bader charge is not an oxidation state: in a salt it's usually smaller, and in an alloy it also counts how the atoms share the space.", "Our own script averages the atoms' charges, and gives any maximum of the density on a bond between two like atoms of a non-metal or metalloid to those atoms.", "Electrons between the atoms, as in an electride, count as an atom's unless the density has a maximum there.", "The values leave out spin–orbit coupling."], "structure": {"cell": {"a": 4.429, "c": 6.344}, "sites": [["Hf", "1a", 0, 0, 0], ["Zr", "1c", 0.5, 0.5, 0.5], ["Pd", "2g", 0, 0.5, 0.2457], ["Cu", "2g", 0, 0.5, 0.7547], ["Ga", "1b", 0.5, 0.5, 0], ["Ga", "1d", 0, 0, 0.5]], "relaxed_in": "r²SCAN", "starting_structure": "a calculated one from the Open Quantum Materials Database"}, "values": {"mean_charges_e": {"Hf": 1.66, "Zr": 1.61, "Pd": -1.15, "Cu": -0.46, "Ga": -0.02}, "charges_of_unlike_sites_e": {"Ga1": 0.02, "Ga2": -0.06}, "mean_basin_volumes_Å3": {"Hf": 13.1, "Zr": 13.4, "Pd": 19.3, "Cu": 14.5, "Ga": 15.2}}, "ground_state": {"method": "r²SCAN", "program": "our DFT code", "energy_above_hull_meV_per_atom": 65, "magnetic_order": "none"}, "run_times": {"this_property": ["Our DFT code, r²SCAN single point with Bader charges (8 atoms, 720 k-points): 49 s on 4 vCPUs (AMD EPYC)."]}}